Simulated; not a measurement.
{"formula": "CsRb3Mg2Pb2", "space_group": "Pm", "property": "effective masses", "method": {"name": "r²SCAN without spin–orbit coupling or phonons, as the bare bands' conductivity masses, averaged over each edge's carriers at 300 K", "program": "The DFT code and BoltzTraP2 26.3.1", "known_error": "In our tests against HSE06 with spin–orbit coupling, r²SCAN's mean masses were 8% off for the electrons of 12 semiconductors and 13% off for the holes of nine, which were mostly too light."}, "notes": ["A carrier's mass is the harmonic mean over directions.", "The distance to the next band is the least at one k-point, among the states within 0.1 eV of the edge.", "Spin–orbit coupling on its heavy atoms can change the masses markedly.", "Coordinates of k are in the reciprocal axes of the conventional cell.", "The remaining notes are on the crystal's structure and ground state.", "The ground state's two gaps alone don't show whether spin–orbit coupling has inverted the bands.", "Without spin–orbit coupling, the gap in r²SCAN of a compound of Pb, Bi or Po can be far wider than the real one, as it is in PbTe and Bi₂Te₃."], "caution": "Some of these results are doubtful; see the notes after them.", "structure": {"cell": {"a": 7.346, "b": 6.807, "c": 7.539, "beta": 104.95}, "sites": [["Cs", "1a", 0, 0, 0], ["Rb", "1a", 0.3431, 0, 0.6662], ["Rb", "1b", 0.0752, 0.5, 0.3847], ["Rb", "1b", 0.7312, 0.5, 0.7202], ["Mg", "2c", 0.5408, 0.25, 0.1947], ["Pb", "1a", 0.7812, 0, 0.4529], ["Pb", "1b", 0.2948, 0.5, 0.9408]], "relaxed_in": "r²SCAN", "starting_structure": "a calculated one from the Open Quantum Materials Database"}, "values": {"electron_mass_mₑ": 0.13, "electron_masses_by_direction_mₑ": {"along b": 0.11, "at 9° from a": 0.13, "at 9° from the normal to the ab plane": 0.16}, "electron_density_of_states_mass_mₑ": 0.12, "effective_density_of_conduction_states_at_300_K_per_cm3": 1.1e+18, "conduction_bottom_at": "Γ", "distance_to_the_next_conduction_band_eV": 0.28, "hole_mass_mₑ": 1.7, "hole_masses_by_direction_mₑ": {"at 11° from [10−1]": 0.92, "along b": 2.3, "at 12° from [101]": 4.8}, "hole_density_of_states_mass_mₑ": 2.8, "effective_density_of_valence_states_at_300_K_per_cm3": 1.2e+20, "valence_top_at": "zone-boundary point k = (0.5, 0, −0.5)", "distance_to_the_next_valence_band_eV": 0.14}, "ground_state": {"method": "r²SCAN", "program": "dft", "energy_above_hull_meV_per_atom": 3, "magnetic_order": "none"}, "notes_on_the_results": {"notes": ["Spin–orbit coupling may invert these bands, which would make these masses false."]}, "run_times": {"this_property": ["r²SCAN single point with band energies (8 atoms, 72 k-points, bands at 48 k-points): 28 s on 4 vCPUs (AMD EPYC).", "r²SCAN single point with band energies, 5 runs (8 atoms, 72 k-points): from 9 s (bands at 95 k-points) to 32 s (bands at 265 k-points) on 16 vCPUs (AMD EPYC), summing to 89 s.", "BoltzTraP2, band interpolation and Boltzmann transport (8 atoms, 6 bands, 657 irreducible k-points): 30 s on 4 vCPUs (AMD EPYC).", "Together these used 28 vCPU-minutes."]}}